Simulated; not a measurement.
{"formula": "Cu2HgGeS4", "space_group": "Pmn2_1", "property": "point defect", "of": {"defect": "Al on Ge's site"}, "method": {"name": "r²SCAN supercell at one k-point, searched from several starting structures in PBEsol, corrected for its size, and set against HSE06's band edges", "program": "VASP 6.6.1, with our DFT code for the band edges and the permittivity, and pydefect 0.10.1 for the correction", "known_error": "Twenty-four acceptors' levels were 0.26 eV from measured ones on average, and mostly too deep; formation energies were 0.5 eV off for Schottky and Frenkel pairs, nearly all in halides, and a like calculation of neutral oxygen vacancies was 0.8 eV off."}, "notes": ["Charges from +1 to −1 were calculated, in a supercell of 64 atoms whose images lie 11.9 Å apart. There, at one mean-value k-point, away from Γ, VASP relaxed eight defect structures with PBEsol, and then, with r²SCAN, the best at each charge that the defect held. A relaxation stops, often at its first step in the second functional, once it is predicted to gain under 4 meV more in the first or 8 meV in the second, and that gain is counted. One that runs out of steps may have up to 50 meV left. The size correction (after Kumagai and Oba) uses a static permittivity of 11.6 to 15.2 by axis, from our DFT code's perturbation theory with r²SCAN. That functional gives this crystal a direct gap of only 0.36 eV, so the permittivity is a rough one, from a coarse k-mesh that avoids the points of high symmetry.", "Only the nearest neighbours are listed, so longer bonds may be left out.", "The remaining notes are on the crystal's structure and ground state.", "r²SCAN puts Cu's and Ag's filled d levels too high, so such a compound's gap is typically 0.6 to 1.1 eV too narrow, and can close."], "caution": "Some of these results are doubtful; see the notes after them.", "structure": {"cell": {"a": 7.704, "b": 6.544, "c": 6.316}, "sites": [["Cu", "4b", 0.2495, 0.1698, 0], ["Hg", "2a", 0, 0.3448, 0.4947], ["Ge", "2a", 0, 0.6776, 0.0033], ["S", "2a", 0, 0.3432, 0.091], ["S", "2a", 0, 0.7088, 0.6479], ["S", "4b", 0.2297, 0.8446, 0.1382]], "relaxed_in": "r²SCAN", "starting_structure": "a calculated one from the Materials Project"}, "values": {"host_band_gap_eV": 1.19, "stable_charges": [0, -1], "transition_levels": [{"charges": "0/-1", "above_valence_band_eV": 0.05, "below_conduction_band_eV": 1.13, "kind": "shallow acceptor"}], "formation_energy_with_fermi_level_at_valence_band_top_eV": {"0": 0.97, "-1": 1.02}, "formation_energy_with_fermi_level_in_mid_gap_eV": 0.43, "growth_for_these_energies": {"favours_the_defect": "most", "chemical_potentials_from_elements_at_0_K_eV": {"Al": -2.5, "Ge": -0.24}, "in_equilibrium_with": ["elemental Hg", "solid GeS₂ from the Materials Project", "solid HgAl₂S₄ from the Materials Project"]}}, "ground_state": {"method": "r²SCAN", "program": "our DFT code", "energy_above_hull_meV_per_atom": 1, "magnetic_order": "none"}, "notes_on_the_results": {"notes": ["Aligned by the mean electrostatic potential, HSE06's valence-band top lies 0.65 eV below r²SCAN's, and its conduction-band bottom 0.16 eV above r²SCAN's, whose gap is 0.38 eV with the supercell's settings. These values leave out spin–orbit coupling, which narrows the ground state's gap by 0.02 eV. Unless it is said below, a deep level stays put while those edges move, so its depth changes by that edge's shift.", "The level (0/−1) is shallow: no deeper state of its hole was found by a search that began in PBEsol, and a hydrogen-like model with a calculated band mass of 0.66 free-electron masses binds it by roughly 0.051 eV.", "At a charge of −1, it has 4 S at 2.24 Å, where Ge had 4 S at 2.25 Å.", "These energies put the crystal 1 meV per atom above its competing phases of other formulas, which is within the functional's error, so it is taken as level with them, which narrows the chemical potentials' range or fixes them.", "With the Fermi level less than 0.17 eV below the conduction-band bottom its energy is below zero, so it would form until it had pushed the Fermi level back.", "Another form of this crystal is 2 meV per atom lower, so this one may be unstable to a distortion that this supercell can't hold."]}, "run_times": {"this_property": ["Our DFT code, r²SCAN single point (16 atoms, 36 k-points): 14 s on 4 vCPUs (AMD EPYC).", "Our DFT code, HSE06 single point with band energies (16 atoms, 54 k-points, bands at 1 k-point): 3.7 min on 16 vCPUs (AMD EPYC).", "Our DFT code, r²SCAN single point with band energies (16 atoms, 64 k-points, bands at 4 k-points): 24 s on 4 vCPUs (AMD EPYC).", "Our DFT code, r²SCAN DFPT permittivity and Born charges with their ground state (16 atoms, 36 k-points): 5.1 min on 16 vCPUs (AMD EPYC).", "Our DFT code, r²SCAN DFPT Γ-point phonons with their ground state (16 atoms, 36 k-points): 39 min on 16 vCPUs (AMD EPYC).", "pydefect, finite-size charge corrections, 7 runs: 2 to 3 s each on 4 vCPUs, summing to 16 s.", "Its runs, timed or not, include those on the perfect crystal, and any on an element, but not those behind its hull of competing phases."]}}